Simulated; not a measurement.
{"what": "Modifying a surface, as before an etch: added Br, on bare 4H-SiC(11-20)", "coverage": "4 Br atoms in the cell, which is 3.7 per nm², or 2 for each (1×1) cell of the unreconstructed face", "series": "The coverage changes, through 2, 4, 8, 12, 16 and 20 in the cell.", "method": "Plane-wave PAW DFT in our DFT code, with a smooth cutoff centred on 570 eV, a Γ-centred 3×3 mesh, a dipole correction, and Gaussian smearing of 0.02 eV, extrapolated to zero. Slabs and gases were relaxed in r²SCAN+rVV10. RPBE, rev-vdW-DF2 and HSE06 are single points on the r²SCAN+rVV10 structures and lattice, and of those only rev-vdW-DF2 has dispersion. The cell keeps the untreated lattice, so a modified layer can be strained. Energies have no zero-point, thermal or spin–orbit terms, and none is a barrier. Each slab's energy had a search for lower electronic states, spin-polarised ones included (a lighter one in HSE06). Each gas is the lowest of a few shapes, in each functional's own lowest spin, which needn't be the measured ground state.", "starting_surface": "C₅₆Si₅₆, over 107.2 Å². The slab was cut from the bulk crystal, with 7 atomic layers and a bare, relaxed back. The lowest 3 are held. The best arrangements from annealing with the learned potential PET-MAD-S were at most 0.01 eV lower in DFT.", "search": "Basin hopping with short anneals, on the learned potentials PET-MAD-XS and PET-MAD-S (1.6), which have no spin, tried 5,680 structures, with the added atoms on the surface, in its bonds and beneath it. The lowest structures with other added elements were also tried here, first on a learned potential. The surface's own atoms could move, but none was added or lost. A structure didn't count if a molecule had come off, if two like added atoms had bonded, if one lay among the held atoms, or if it stood over 6 Å above the starting top. DFT calculated 16 of them and relaxed 13, with PET-MAD-S choosing the optimiser's steps. DFT ranked them without spin, apart from the few that had a search for lower states, and then tried 8 of the others again with spin. The lowest in this cell needn't be the real surface's form, nor one that it can reach.", "known_errors": "This kind's check against measurements passed for structures, and missed for energies and levels. In r²SCAN+rVV10, 25 bond lengths of adatoms on metals, Si and Ge were off by a mean 1.3% (0.03 Å), and the commonest site was right in all 30 layers, though for I on Ni(100) the lowest structure was a rebuilt one, and not the measured overlayer. It overbound H, O, Cl and I on metals by a mean 12% of the bond to the free atom (0.41 eV in 14 cases, against a mark of 8%), and by 28% in the four with a halogen. On those 14, rev-vdW-DF2 erred by 12% and RPBE by 5%. They take the lowest calculated coverage, which can be below the measured one. In r²SCAN+rVV10, eight changes of a work function, ionisation energy or electron affinity were off by a mean 38% (0.51 eV, against a mark of 25%), and 11 of 12 measured signs were right. The largest error was 87% (2.6 eV), for O on diamond, where the search found a rebuilt layer that the real surface needn't have. No binding energy was checked on a semiconductor. Against nine measured enthalpies of reactions among main-group gases, the bare electronic energies were off by a mean 2% (0.16 eV) in r²SCAN+rVV10, 8% in RPBE, 5% in rev-vdW-DF2 and 2% in HSE06. Against four of tungsten's fluorides, which also lack spin–orbit coupling, r²SCAN+rVV10 overbound by a mean 7% (0.9 eV). Removal energies haven't been checked against measurements, and aren't etch rates. They can jump by several eV between coverages, with how well the hole heals. Of about 1,600 whose remaining atoms another calculation also reached, a fifth were over 10% lower with the rest in its lowest known form. RPBE's removal energies can be far below the others'. In one test each on Si, TiN and HfO₂, relaxing the slabs in RPBE at its own volume raised them by 1, 5 and 19% (up to 0.65 eV), which closed under a fifth of that difference. A second search, twice as hard and from another seed, ended over 0.05 eV a cell above or below the first in 3 of 78 plain overlayers, and in 33 of 76 rebuilt layers. Those 33 differed by a median 3% of the mean reaction energy (0.04 eV), and four by over 10%. On the same structures and one k-point, VASP differed from our DFT code by a mean 0.7% in both 173 reaction energies (0.01 eV) and 100 removal energies (0.03 eV).", "lowest_structure_in_r²SCAN+rVV10": "The added atoms lie on the surface, and break none of its back bonds.", "reaction_energies_eV (negative is downhill)": [{"reaction": "1/2 Br₂(g) → Br(surface)", "mean_from_the_starting_surface": {"r²SCAN+rVV10": -2.0, "RPBE": -1.35, "rev-vdW-DF2": -1.73, "HSE06": -1.64}, "methods_on_its_sign": "they agree", "mean_from_2_to_4_in_the_cell": {"r²SCAN+rVV10": -2.06, "RPBE": -1.32, "rev-vdW-DF2": -1.63, "HSE06": -1.59}}, {"reaction": "Br(g) → Br(surface)", "mean_from_the_starting_surface": {"r²SCAN+rVV10": -3.17, "RPBE": -2.46, "rev-vdW-DF2": -2.97, "HSE06": -2.78}, "methods_on_its_sign": "they agree"}, {"reaction": "HBr(g) → Br(surface) + 1/2 H₂(g)", "mean_from_the_starting_surface": {"r²SCAN+rVV10": -1.48, "RPBE": -0.87, "rev-vdW-DF2": -1.29, "HSE06": -1.1}, "methods_on_its_sign": "they agree"}], "taking_off_an_atom": {"about": "The energy to take one atom of the surface into the gas, alone or with ligands from within 5 Å. PET-MAD-S ranked up to 12 unlike atoms that have enough within that reach, mostly with only their own and the nearest others, and DFT relaxed what the easiest of those left behind. That had no further search, so each value is an upper bound on its reaction's energy in this cell. A lone atom was taken from a modified site. Bonds and moves are net changes, since a like atom can drop into the hole. Only these products were tried.", "from_this_surface": [{"leaves_as": "SiBr(g)", "its_unpaired_electrons_in_r²SCAN+rVV10": 1, "energy_eV": {"r²SCAN+rVV10": 5.07, "RPBE": 3.14, "rev-vdW-DF2": 4.07, "HSE06": 4.37}, "methods_on_the_sign": "they agree", "bonds_cut": {"C–Si": 3, "Si–Br": 1}, "net_bonds_gained_by_the_rest": {"C–C": 2, "Si–Si": 1, "C–Si": -2}, "its_ligands": "It had none of its 1 ligand, and took 1 from other atoms.", "atoms_tried": 3, "largest_move_of_the_rest_Å": 2.28}], "from_the_starting_surface": [{"leaves_as": "Si(g)", "its_unpaired_electrons_in_r²SCAN+rVV10": 2, "energy_eV": {"r²SCAN+rVV10": 7.31, "RPBE": 6.17, "rev-vdW-DF2": 6.78, "HSE06": 7.17}, "methods_on_the_sign": "they agree", "bonds_cut": {"C–Si": 3}, "net_bonds_gained_by_the_rest": {"C–C": 2, "C–Si": -2}, "atoms_tried": 3, "largest_move_of_the_rest_Å": 2.42, "with_the_rest_in_its_lowest_known_form": {"about": "Another calculation reached a lower structure of the remaining atoms, by taking SiS off the surface with added S (1 in the cell). Getting there from this one may take several hops, which weren't calculated.", "energy_eV": {"r²SCAN+rVV10": 7.08, "RPBE": 5.91, "rev-vdW-DF2": 6.54, "HSE06": 6.98}}}]}, "the_modified_layer": {"about": "All in r²SCAN+rVV10, as means over each group. For the surface's own atoms, two numbers are the values before and after the modification. Bonds are judged by distance. A back bond joins two of the starting surface's atoms, other than H and terminal groups, and counts as broken once it's 25% longer or another atom has gone into it. ICOHP (more negative for a stronger covalent bond, and not a bond energy) and the bond order ICOBI come from our DFT code's own, still provisional projection, and compare only between bonds of the same elements. Bader's charges are left out where their basins are in doubt. Löwdin's depend on the projection, and show only trends.", "added_atoms": [{"atoms": "4 Br, bonded to 1 Si", "height_over_those_Å": 1.94, "Bader_charge_e": -0.71, "Löwdin_charge_e": -0.17, "Br–Si": {"length_Å": 2.233, "ICOHP_eV": -6.64, "ICOBI": 0.89}}], "lowest_and_highest_added_atom_over_the_starting_top_Å": [1.96, 1.96], "mean_distance_to_the_nearest_like_added_atom_Å": {"Br": 5.3}, "the_surface's_atoms": [{"atoms": "4 Si, bonded to 1 Br of the added atoms", "rise_Å": 0.26, "Bader_charge_e": [2.76, 2.89], "change_of_Löwdin_charge_e": -0.1, "size_of_the_Hirshfeld_moment_μB": [0, 0.06], "back_bonds_an_atom": {"before": 3.0, "kept": 3.0}, "kept_back_bonds": {"to": "C", "length_Å": [1.796, 1.849], "ICOHP_eV": [-8.46, -7.46], "ICOBI": [1.013, 0.841]}}], "broken_back_bonds_in_the_cell": 0, "the_cell's_net_and_summed_absolute_moments_μB": {"after": [4.0, 4.0]}}, "levels_eV": {"about": "The edges are the highest filled and lowest empty levels on the mesh, from the vacuum over the top face. The whole slab's are often states of its untreated back, so the upper half's take only levels with a third or more of their weight above about the starting slab's middle, and can jump by 1 eV or more as a level crosses that share. They are a thin slab's, which may be surface states, and aren't the bulk's ionisation energy or electron affinity.", "edges": {"r²SCAN+rVV10": {"before": {"whole_slab": [-5.64, -4.63], "upper_half": [-5.64, -4.63]}, "after": {"whole_slab": [-6.11, -5.16], "upper_half": [-6.11, -5.16]}}, "HSE06": {"before": {"whole_slab": [-5.95, -4.39], "upper_half": [-5.95, -4.39]}, "after": {"whole_slab": [-6.46, -4.92], "upper_half": [-6.46, -4.92]}}}, "rise_of_the_vacuum_level_over_the_held_atoms'_potential": {"r²SCAN+rVV10": 0.4, "RPBE": 0.47, "rev-vdW-DF2": 0.4, "HSE06": 0.42}}, "other_structures": {"others_that_r²SCAN+rVV10_relaxed_to_within_0.01_to_0.2_eV_a_cell": 0, "some_with_other_sites_or_bonds (which needn't be the next lowest)": [{"r²SCAN+rVV10_energy_above_this_one_eV_a_cell": 0.23, "added_atoms": "2 Br bonded to 1 C; 2 Br bonded to 1 Si. Broken bonds of the surface's own: 0."}, {"r²SCAN+rVV10_energy_above_this_one_eV_a_cell": 0.38, "added_atoms": "3 Br bonded to 1 Si; 1 Br bonded to 1 C. Broken bonds of the surface's own: 0."}]}, "structure": {"about": "Relaxed in r²SCAN+rVV10, in Cartesian Å, and without its 64 deepest atoms.", "cell": [[10.652, 0.0, 0.0], [0.0, 10.068, 0.0], [0.0, 0.0, 29.0]], "added": ["Br 0.84 0.68 13.25", "Br 9.82 5.72 13.25", "Br 4.49 5.72 13.25", "Br 6.16 0.68 13.25"], "others": ["Si 5.38 5.06 11.31", "Si 10.60 0.03 11.31", "Si 0.06 5.06 11.31", "Si 5.27 0.03 11.31", "C 3.60 0.68 11.15", "C 7.05 5.71 11.15", "C 1.73 5.71 11.15", "C 8.93 0.68 11.15", "C 5.25 3.25 11.15", "C 10.57 3.25 11.15", "C 5.41 8.28 11.15", "C 0.09 8.28 11.15", "Si 7.00 7.43 11.04", "Si 1.68 7.43 11.04", "Si 3.65 2.40 11.04", "Si 8.98 2.40 11.04", "C 4.43 5.66 9.76", "C 9.76 5.66 9.76", "C 0.90 0.62 9.76", "C 6.22 0.62 9.76", "Si 2.67 0.01 9.75", "Si 2.67 5.05 9.75", "Si 7.99 5.05 9.75", "Si 7.99 0.01 9.75", "Si 4.44 7.54 9.73", "Si 0.89 2.50 9.73", "Si 6.22 2.50 9.73", "Si 9.77 7.54 9.73", "C 2.64 3.17 9.71", "C 2.69 8.20 9.71", "C 8.02 8.20 9.71", "C 7.96 3.17 9.71", "Si 0.01 5.03 8.20", "Si 10.65 10.06 8.20", "Si 5.34 5.03 8.20", "Si 5.32 10.06 8.20", "C 0.01 8.17 8.18", "C 10.65 3.14 8.18", "C 5.34 8.17 8.18", "C 5.32 3.14 8.18", "C 1.79 5.65 8.17", "C 7.11 5.65 8.17", "C 3.54 0.61 8.17", "C 8.87 0.61 8.17", "Si 1.78 7.53 8.17", "Si 3.55 2.50 8.17", "Si 7.11 7.53 8.17", "Si 8.88 2.50 8.17"]}, "run_times": ["r²SCAN+rVV10 relaxation of the starting surface in our DFT code, with other functionals' single points (112 atoms): 855 s on 16 vCPUs (Intel Xeon).", "r²SCAN+rVV10 relaxations of a gas in our DFT code, with other functionals' single points, 6 runs (1 to 2 atoms): 29 to 625 s each on 8 vCPUs (AMD EPYC).", "relaxations with the treatment undone, on the learned potential PET-MAD-S (1.6): 41 s on 16 vCPUs (AMD EPYC 9755).", "r²SCAN+rVV10 relaxations of the surfaces that products leave behind, in our DFT code, with other functionals' single points, 3 runs (111 to 114 atoms): 2,006 to 4,155 s each on 16 vCPUs (Intel Xeon, Intel Xeon 6975P-C).", "HSE06 single points in our DFT code, from r²SCAN+rVV10's states, 3 runs (112 to 114 atoms): 39 to 77 s each on one H100.", "basin hopping on the learned potentials PET-MAD-XS and PET-MAD-S (1.6), 2 runs (116 atoms): 909 to 1,470 s each on 16 vCPUs (AMD EPYC, Intel Xeon).", "r²SCAN+rVV10 relaxations of a coverage's candidates in our DFT code, with other functionals' single points, 2 runs (116 atoms): 4,963 to 7,632 s each on 16 vCPUs (Intel Xeon 6975P-C).", "relaxations with a learned potential, and not DFT, 2 runs (116 atoms): 1 s each on one shared H100."]}